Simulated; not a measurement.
{"formula": "Ta6W3Ru", "space_group": "P2_1/m", "property": "plasma frequency and Fermi velocity", "method": {"name": "r²SCAN", "program": "The DFT code and BoltzTraP2 26.3.1", "known_error": "In our tests on 28 metals, its plasma frequencies missed the measured ones by 13% in the median and were mostly too high, most of all in the magnets Fe and FeSn, at 1.7 and 2.6 times the measured."}, "notes": ["BoltzTraP2 interpolated the bands from 9389 irreducible k-points. The sums over the Fermi surface are at 300 K, without spin–orbit coupling. The plasma frequency is Drude's, unscreened. All electrons are taken to have one mean free path λ, which isn't calculated. Correlations that make electrons heavier are left out."], "values": {"plasma_frequency_eV": 4.75, "rms_fermi_velocity_1e5_m_per_s": 5.3, "resistivity_times_mean_free_path_1e-16_ohm_m2": 12.6, "lowest_plasma_frequency_eV": 4.63, "highest_plasma_frequency_eV": 4.98, "resistivity_times_mean_free_path_along_best_axis_1e-16_ohm_m2": 11.5, "resistivity_times_mean_free_path_along_worst_axis_1e-16_ohm_m2": 13.5}, "structure": {"cell": {"a": 7.892, "b": 4.573, "c": 9.658, "beta": 105.77}, "sites": [["Ta", "2e", 0.0459, 0.25, 0.399], ["Ta", "2e", 0.253, 0.25, 0.9972], ["Ta", "2e", 0.3499, 0.25, 0.2994], ["Ta", "2e", 0.4468, 0.25, 0.6029], ["Ta", "2e", 0.6511, 0.25, 0.1957], ["Ta", "2e", 0.8538, 0.25, 0.8044], ["W", "2e", 0.1509, 0.25, 0.7011], ["W", "2e", 0.7468, 0.25, 0.5], ["W", "2e", 0.951, 0.25, 0.1005], ["Ru", "2e", 0.5497, 0.25, 0.9019]], "relaxed_in": "r²SCAN", "starting_structure": "a calculated one from the Alexandria database"}, "ground_state": {"method": "r²SCAN", "program": "dft", "energy_above_hull_meV_per_atom": 13, "magnetic_order": "none"}, "notes_on_the_results": {"notes": ["The plasma frequency is 4.98 eV at 9° from a, 4.64 at 9° from the normal to the ab plane and 4.63 along b, with a root mean square of 4.75. On their own k-mesh, these sums have 0.52 states per eV and atom at the Fermi level.", "The resistivity times λ is 11.5 × 10⁻¹⁶ Ω m² at 17° from a, 13.1 at 17° from the normal to the ab plane and 13.5 along b, with a harmonic mean of 12.6."]}, "run_times": {"this_property": ["r²SCAN single point with band energies, 28 runs (20 atoms, 140 k-points): from 28 s (bands at 448 k-points) to 2.3 min (bands at 664 k-points) on 16 vCPUs, summing to 26 min.", "BoltzTraP2, band interpolation and Boltzmann transport, 4 runs (20 atoms, 12 bands): from 5 s (64 irreducible k-points) to 19 s (1,273 irreducible k-points) on 4 vCPUs (AMD EPYC), summing to 41 s.", "BoltzTraP2, band interpolation and Boltzmann transport, 2 runs (20 atoms, 12 bands): 21 s (3,321 irreducible k-points) and 2.6 min (9,389 irreducible k-points) on 32 vCPUs (AMD EPYC).", "Together these used 8.6 vCPU-hours."]}}